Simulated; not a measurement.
{"formula": "YV0.25Fe0.75O3", "space_group": "Pnma", "property": "random alloy", "of": {"alloy": "YV1-xFexO3", "x": 0.75}, "method": {"name": "r²SCAN+U (U = 2.5 eV on Fe and 1 eV on V) on a special quasirandom cell of 80 atoms, at 0 K and without the entropy of mixing; the gap is HSE06's without spin–orbit coupling, from that cell's highest filled level to its lowest empty one", "program": "The DFT code, and icet 4.0 for the arrangement", "known_error": "In our tests on 44 magnetic insulators of 3d metals, HSE06 missed the measured gap, mostly an edge of absorption, by 0.7 eV on average, and was usually too wide."}, "notes": ["The gap is that of one small arrangement, whose outermost levels may lie on a few atoms, so it can differ in a larger cell.", "In our tests two codes' mixing energies differed by up to 1.3 meV per atom, which here would be 0.03 eV in the interaction parameter.", "r²SCAN+U can choose the wrong magnetic order for an end member, or give one to a crystal that really has none.", "The cell holds only 4 V atoms, so it is a rough stand-in for a random alloy.", "The distances are means over each shared site's 6 nearest atoms.", "The formation energy is relative to hcp Y (ferromagnetic in r²SCAN, unlike the real metal; the moments lower that metal by about 40 meV per Y atom), Fe's fitted energy, V's fitted energy and O₂'s fitted energy."], "values": {"band_gap_eV": 2.3, "mixing_energy_meV_per_atom": 1.6, "interaction_parameter_eV_per_shared_site": 0.044, "formation_energy_eV_per_atom": -2.973, "net_spin_moment_μB_per_atom": 0.0, "mean_sizes_of_spin_moments_in_atomic_spheres_μB": {"Fe": 3.93, "V": 1.43}, "density_g_per_cm3": 5.64, "volume_Å3_per_atom": 11.29, "volume_above_vegards_law_percent": 0.0, "mean_nearest_neighbour_distances_Å": {"V–O": 2.01, "Fe–O": 2.02}}, "structure": {"cell": {"a": 5.624, "b": 7.603, "c": 5.28}, "sites": [["Y", "4c", 0.0696, 0.25, 0.4808], [{"V": 0.25, "Fe": 0.75}, "4a", 0, 0, 0], ["O", "4c", 0.4588, 0.25, 0.6128], ["O", "8d", 0.1937, 0.5578, 0.6936]], "relaxed_in": "r²SCAN+U", "starting_structure": "one between the relaxed YVO3 and YFeO3, both begun in the structure of YVO3, which is a measured one from the Crystallography Open Database"}, "ground_state": {"method": "r²SCAN+U", "program": "dft", "energy_above_hull_meV_per_atom": 2}, "notes_on_the_results": {"notes": ["The cell's spins were started in the antiferromagnetic order that was found for YFeO3, with its ions' orbitals filled as in the end members. Another cell, which was started in YVO3's order, gave a mixing energy of 30.4 meV per atom, at x = 0.75. No other start was tried, so a lower state may exist, and a real alloy's spins may be disordered. The mixing energy is taken from each end member's own lowest state, which for YVO3 is ferromagnetic.", "The structure is the supercell's average, in YVO3's symmetry, and the atoms lie up to 0.04 Å from its sites. A learned potential took the relaxation's first steps, and DFT finished it."]}, "run_times": {"this_property": ["r²SCAN+U single point, 30 runs: from 7 s (20 atoms, 90 k-points, light settings) to 74 s (20 atoms, 192 k-points, spin-polarised) on 4 vCPUs, summing to 14 min.", "r²SCAN+U single point, 36 runs (spin-polarised): from 8 s (20 atoms, 36 k-points, light settings) to 25 min (80 atoms, 48 k-points) on 16 vCPUs, summing to 56 min.", "r²SCAN+U search for the lowest filling of the orbitals, 3 runs (20 atoms, 18 k-points, spin-polarised, light settings): 35 s to 5.8 min each on 4 vCPUs, summing to 7.1 min.", "r²SCAN+U relaxation, 2 runs (20 atoms, spin-polarised): 73 s (90 k-points, 4 steps) and 84 s (36 k-points, 8 steps) on 4 vCPUs.", "r²SCAN+U relaxation (40 atoms, 24 k-points, spin-polarised, 5 steps): 6 s on one H100 GPU.", "r²SCAN+U relaxation, 6 runs (spin-polarised): from 11 s (20 atoms, 36 k-points, 5 steps) to 26 min (80 atoms, 48 k-points, 6 steps) on 16 vCPUs (AMD EPYC), summing to 57 min.", "r²SCAN+U single point with band energies, 5 runs (spin-polarised): from 19 s (20 atoms, 180 k-points, bands at 5 k-points) to 10 min (80 atoms, 48 k-points, bands at 37 k-points) on 16 vCPUs (AMD EPYC), summing to 20 min.", "r²SCAN+U single point with band energies (20 atoms, 200 k-points, bands at 24 k-points, spin-polarised): 64 s on 4 vCPUs (Intel Xeon Platinum 8375C).", "The learned potential PET-OMat, first guess at the structure, which DFT may not use (20 atoms): 9 s on 4 vCPUs (AMD EPYC).", "The learned potential PET-OMat, relaxations of the shaken end members, with the choice of their supercell (80 atoms): 30 s on 4 vCPUs (Intel Xeon).", "icet and the learned potential PET-OMat, search for a special quasirandom structure, and its relaxation to start DFT from (80 atoms): 31 s on 4 vCPUs (Intel Xeon).", "r²SCAN+U relaxation, unconverged (80 atoms, 3×3×3 k-mesh, spin-polarised, 6 steps): 24 min on 16 vCPUs (AMD EPYC).", "HSE06 single point with band energies (80 atoms, 8 k-points, bands at 1 k-point, spin-polarised): 10 min on 32 vCPUs (AMD EPYC).", "Together these used 49 vCPU-hours and 6 s of an H100.", "Its runs, timed or not, include those on its pure end members."]}}